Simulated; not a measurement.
{"formula": "AuInO2", "space_group": "R-3m", "property": "Seebeck coefficient against doping and temperature", "of": {"carriers": "electrons"}, "method": {"name": "Boltzmann equation at a constant relaxation time, on HSE06's bands with spin–orbit coupling, as our own script fitted them to its levels and r²SCAN's", "program": "The DFT code and BoltzTraP2 26.3.1", "known_error": "In our tests on 16 doped crystals with gaps under 1 eV in r²SCAN, it missed 66 measured coefficients by 20 μV/K in the median, and nine in ten by under 70."}, "notes": ["BoltzTraP2 interpolated the bands from 538 k-points that symmetry leaves distinct, and misses further points near the edges by about 1 meV.", "Each mass is that of one parabolic band with as many electrons and the same conductivity or Seebeck coefficient. Those are of the electrons alone, and count the undoped crystal's own among them.", "The values without an axis are for grains of all orientations side by side.", "While one sign of carrier conducts, the coefficient depends on how the relaxation time changes with energy, and not on its length. The second set of values has scattering in proportion to the density of states, which in doped crystals missed measurements by more, nearly always falling short, and sometimes had the wrong sign.", "The highest power factor is sought among the dopings of 10¹⁷ to 10²¹ per cm³ that give the coefficient the carriers' own sign, and leave the Fermi level within 0.5 eV of the gap.", "Doping only moves the Fermi level in the static crystal's bands, which is crude at 10²¹ per cm³. Phonon drag and polarons are left out, and whether the crystal can be so doped or so heated isn't calculated.", "The remaining notes are on the crystal's structure and ground state.", "The gap of an oxide of Zn, Cd, In or tetravalent Sn in r²SCAN is often half the real one."], "caution": "Some of these results are doubtful; see the notes after them.", "values": {"net_doping_per_cm3": [1e+18, 1e+19, 1e+20, 1e+21], "seebeck_coefficient_microvolt_per_K": {"300 K": [-387, -198, -61, null], "600 K": [-477, -282, -112, null], "900 K": [-409, -332, -153, null]}, "seebeck_coefficient_with_scattering_by_density_of_states_microvolt_per_K": {"300 K": [-339, -157, -39, null], "600 K": [-429, -236, -78, null], "900 K": [-462, -286, -112, null]}, "seebeck_coefficient_by_axis_microvolt_per_K": {"a": {"300 K": [-388, -198, -61, null], "600 K": [-477, -282, -113, null], "900 K": [-370, -332, -153, null]}, "c": {"300 K": [-387, -198, -61, null], "600 K": [-477, -282, -112, null], "900 K": [-500, -333, -152, null]}}, "conductivity_over_relaxation_time_1e18_per_ohm_m_s": {"300 K": [0.064, 0.63, 6.1, null], "600 K": [0.062, 0.62, 6.0, null], "900 K": [0.078, 0.61, 5.9, null]}, "conductivity_over_relaxation_time_by_axis_1e18_per_ohm_m_s": {"a": {"300 K": [0.065, 0.64, 6.2, null], "600 K": [0.063, 0.63, 6.1, null], "900 K": [0.082, 0.62, 6.0, null]}, "c": {"300 K": [0.061, 0.61, 5.8, null], "600 K": [0.06, 0.59, 5.7, null], "900 K": [0.07, 0.58, 5.6, null]}}, "undoped_seebeck_coefficient_microvolt_per_K": {"600 K": -142, "900 K": -109}, "undoped_seebeck_coefficient_with_scattering_by_density_of_states_microvolt_per_K": {"600 K": -776, "900 K": -520}, "undoped_seebeck_coefficient_by_axis_microvolt_per_K": {"a": {"600 K": 16, "900 K": 7}, "c": {"600 K": -685, "900 K": -500}}, "undoped_conductivity_over_relaxation_time_1e18_per_ohm_m_s": {"600 K": 0.0011, "900 K": 0.043}, "undoped_conductivity_over_relaxation_time_by_axis_1e18_per_ohm_m_s": {"a": {"600 K": 0.0013, "900 K": 0.05}, "c": {"600 K": 0.00074, "900 K": 0.03}}, "undoped_carriers_of_each_sign_per_cm3": {"600 K": 1.1e+16, "900 K": 4.7e+17}, "fermi_level_above_the_conduction_band_bottom_eV": {"300 K": [-0.05, 0.02, 0.17, null], "600 K": [-0.16, -0.03, 0.16, null], "900 K": [-0.27, -0.1, 0.14, null]}, "conductivity_mass_in_electron_masses": {"300 K": [0.44, 0.45, 0.46, null], "600 K": [0.45, 0.46, 0.47, null], "900 K": [0.47, 0.47, 0.48, null]}, "seebeck_mass_in_electron_masses": {"300 K": [0.44, 0.44, 0.44, null], "600 K": [0.44, 0.44, 0.45, null], "900 K": [0.45, 0.45, 0.45, null]}, "highest_power_factor_over_relaxation_time_1e10_W_per_m_K2_s": {"300 K": 2.8, "600 K": 7.7, "900 K": 14}, "doping_at_that_power_factor_per_cm3": {"300 K": 3e+19, "600 K": 7e+19, "900 K": 1e+20}, "seebeck_coefficient_at_that_power_factor_microvolt_per_K": {"300 K": -130, "600 K": -131, "900 K": -133}, "gap_of_these_bands_eV": 0.95}, "structure": {"cell": {"a": 3.32, "c": 18.549}, "sites": [["Au", "3a", 0, 0, 0], ["In", "3b", 0, 0, 0.5], ["O", "6c", 0, 0, 0.1105]], "relaxed_in": "r²SCAN", "starting_structure": "a calculated one from the Open Quantum Materials Database"}, "ground_state": {"method": "r²SCAN", "program": "dft", "energy_above_hull_meV_per_atom": 26, "magnetic_order": "none"}, "notes_on_the_results": {"notes": ["The bands are r²SCAN's, corrected by a fit to HSE06's own levels at 64 k-points. Near the edges the fit misses a point that is left out of it by about 2 meV, on average.", "The bands have a gap of 0.95 eV, against a gap of 0.20 eV in r²SCAN with spin–orbit coupling.", "Within 0.3 eV of their bottom, the conduction bands have minima at Γ (one valley).", "The undoped crystal's own electrons and holes change the coefficient by 10 μV/K or more up to 10¹⁸ per cm³ at 900 K, and the second set's often at heavier doping and lower temperature too. Those values hang on the gap, and on giving electrons and holes the same relaxation time.", "The undoped values hang on the gap, and the coefficient above all on the assumption that electrons and holes have the same relaxation time. At 600 K they hold only for a perfect crystal, since a real one's defects can outnumber so few carriers. At 600 K the coefficient can be tens of μV/K off, since the sums count no state over 18 kT from the Fermi level. At 300 K the gap is too wide for the sums to give them.", "A null Seebeck coefficient at one doping is where the Fermi level would lie over 0.5 eV beyond the gap, which wasn't calculated."]}, "run_times": {"this_property": ["r²SCAN+SOC single point with band energies, 4 runs (4 atoms, 432 k-points): from 8 s (bands at 28 k-points) to 33 s (bands at 80 k-points) on 4 vCPUs (Intel Xeon), summing to 73 s.", "r²SCAN+SOC single point with band energies, 2 runs (4 atoms, 432 k-points): 12 s (bands at 258 k-points) and 15 s (bands at 225 k-points) on 16 vCPUs (Intel Xeon).", "Gaussian-process model of a hybrid's correction to the bands, 3 runs: 1 s each on 4 vCPUs (AMD EPYC), summing to 3 s.", "HSE06+SOC single point with band energies, 2 runs (4 atoms, 196 k-points, light settings): 25 s (bands at 20 k-points) and 36 s (bands at 16 k-points) on 16 vCPUs (AMD EPYC).", "BoltzTraP2, band interpolation and Boltzmann transport (4 atoms, 2 bands, 538 irreducible k-points): 5 s on 4 vCPUs (AMD EPYC).", "BoltzTraP2, band interpolation and search for valleys (4 atoms, 2 bands, 538 irreducible k-points): 4 s on 4 vCPUs (AMD EPYC).", "Together these used 29 vCPU-minutes."]}}